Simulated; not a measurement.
{"formula": "Sn3(PO4)F3", "space_group": "R3", "property": "vacancy", "of": {"defect": "O vacancy", "site": ["O", "9b", 0.0853, 0.9447, 0.9357], "charge": 0}, "method": {"name": "r²SCAN supercell, relaxed in a fixed cell", "program": "dft", "known_error": "In 25 pure metals the vacancy's energy was 0.3 eV from the measured one on average and up to 1.1 eV off, and O's in twelve oxides 0.8 eV and up to 1.9; no alloy or metallic compound was checked, and of magnetic compounds only two oxides, whose O vacancies were 0.3 and 0.9 eV too high."}, "notes": ["It is in a supercell of 77 atoms that repeats every 12.0 Å.", "In the compound the chemical potential of O is at most its element's, and wherever it is lower, the vacancy costs less by as much.", "Only the neutral defect was calculated, though in a crystal with a gap a charged one may cost less.", "An element's sites are numbered in the order in which the structure lists them.", "The values leave out spin–orbit coupling.", "The remaining notes are on the crystal's structure and ground state.", "The gap in r²SCAN is typically 20 to 30% too narrow, by our tests."], "structure": {"cell": {"a": 11.953, "c": 4.64}, "sites": [["Sn", "9b", 0.0962, 0.5488, 0], ["P", "3a", 0, 0, 0.8362], ["O", "3a", 0, 0, 0.5008], ["O", "9b", 0.0853, 0.9447, 0.9357], ["F", "9b", 0.1315, 0.3966, 0.055]], "relaxed_in": "r²SCAN", "starting_structure": "a measured one from the Crystallography Open Database"}, "values": {"formation_energy_with_its_atom_put_in_its_element_eV": 4.33, "the_same_with_no_atom_moved_eV": 4.97, "element_as": "O₂ molecules", "change_of_net_moment_muB": 0.0}, "ground_state": {"method": "r²SCAN", "program": "dft", "energy_above_hull_meV_per_atom": 0, "magnetic_order": "none"}, "notes_on_the_results": {"notes": ["Of the sites that DFT relaxed, the cheapest is O2.", "Relaxing moves the nearest atom, P, by 0.22 Å inwards. The distances that shorten by 0.4 Å or more, to under 3.6 Å, are 1 P–Sn from 3.37 to 2.74 Å, 1 O–Sn from 3.79 to 3.38 Å, 1 O–Sn from 3.99 to 3.56 Å and 1 F–P from 3.87 to 3.46 Å.", "The crystal's gap in r²SCAN is 4.28 eV, and the vacancy leaves 2.0 electrons in it, about 0.6 eV above the valence band.", "A learned potential (PET-OMat) gave DFT its first guesses, and found no other low minimum by pushing the atoms around this vacancy. From the undistorted crystal, DFT reached the same energy. Also relaxed: O1, 0.43 eV higher (its largest move is O's 0.43 Å and its highest filled level lies about 0.6 eV above the valence band)."]}, "run_times": {"this_property": ["The learned potential PET-OMat, relaxations of a supercell with a vacancy (76 atoms, 2 defect positions): 2.5 min on 16 vCPUs (AMD EPYC).", "r²SCAN relaxation in a fixed cell, 5 runs (9 k-points): from 34 s (76 atoms, 8 steps) to 69 s (76 atoms, 9 steps) on 16 vCPUs (AMD EPYC), summing to 4.2 min.", "r²SCAN single point, 11 runs (76 atoms): from 18 s (9 k-points) to 57 s (9 k-points, spin-polarised) on 16 vCPUs (AMD EPYC), summing to 7.0 min.", "r²SCAN single point, 2 runs (11 atoms): 12 s (63 k-points) and 13 s (112 k-points) on 4 vCPUs (AMD EPYC).", "Together these used 3.7 vCPU-hours.", "Its runs, timed or not, include those on the perfect crystal, but not any shared ones behind its element's energy."]}}